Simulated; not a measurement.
{"what": "The passage of one Ca atom through monolayer 1T-HfSe₂ with two Se vacancies, one in each face and as close as they can be.", "series": ["Metals through monolayer 1T-HfSe₂ with two Se vacancies, one in each face and as close as they can be (the metal changes)", "Ca through openings in monolayer 1T-HfSe₂ (the opening changes)", "Ca through sheets with two chalcogen vacancies, one in each face and as close as they can be (the sheet changes)"], "method": "Plane-wave PAW DFT in our DFT code, with a smooth cutoff about 450 eV, Gaussian smearing of 0.01 eV, a dipole correction and a search for lower electronic states at each minimum and top. Structures, and every value that names no other method, are from r²SCAN+rVV10 on Γ alone, at its own lattice constant. The values of HSE06+rVV10, rev-vdW-DF2, RPBE are single points at those structures, and not their own minima or saddles. HSE06's rVV10 has our DFT code's own fitted damping. RPBE has no dispersion. Each value under energies includes the change that r²SCAN+rVV10 gave on a Γ-centred 3×3 k-mesh. The periodic cell is neutral, with one guest, and the sheet free-standing, with no substrate, metal film or field. Energies are static, with no zero-point or thermal terms, and with collinear spin and no spin–orbit coupling.", "search": "The learned potential PET-MAD-S 1.6 proposed the structures: it dropped the atom on up to ten spots of each face (or of one, where they're alike) and put it at 16 random places in the sheet, all within 3.5 Å of the defect's middle, and relaxed 7 ways through, of which 3 had their minima relaxed in DFT. The minima and tops given here were then relaxed in r²SCAN+rVV10, with every atom free and the cell fixed, the tops by a climbing elastic band. The atom was also dropped into the widest channel in r²SCAN+rVV10 itself. The path is the lowest over all those hops, which may be joined through copies by symmetry. Hops that looked far lower than the highest weren't climbed. No path was tried on which the atom stays behind in place of one of the sheet's, so a lower route may exist. The landings and the path were chosen on the coarser k-mesh. In choosing the deepest minimum, two more within 0.15 eV of the lowest were also compared on the finer one.", "lab_check": "The barriers are unchecked, as we found no measured one for a metal's passage through a known opening. Against related measurements, mostly on supported sheets or bulk crystals, r²SCAN+rVV10 missed two of our marks. Taking a top under the free atom's energy plus 0.3 eV as passable, it gave 4 of 5 reported outcomes (3 of them inferred with DFT's help), but not the only one that was blocked, Au at bilayer silica. For K on graphene it gave a binding 46% (0.46 eV) stronger, and a height just over 7% lower, than those on graphite, against marks of 25% and 7%. It met our marks on 6 bond lengths in graphene's holes (1.2% off on average; 4 are EXAFS fits of N-doped carbon powders) and on adatoms' sites and magnetism (5 of 6 right, but not Co's site).", "known_errors": "The search can miss a lower path or minimum. A second one, with other random starts and twice the effort, moved 5 of 58 random cases' barriers by over 0.1 eV: one down by 0.4 eV (53%), and four up by 8 to 14%. Another learned potential led DFT to a barrier over 0.1 eV lower in 2 of 27 (by 4 to 5%), and to such a deeper minimum in 1 of 28 (by 7% of its binding). Cells about twice as large moved 10 barriers by 0.05 eV on average (1.5% of their mean, but 45% of the smallest), and their binding energies by up to 7%, though the cases that depend most on the k-mesh weren't among them. In 4 cases VASP, on the same structures, differed by up to 0.02 eV in the barrier (at most 8%) and up to 0.13 eV in the binding energy (29% of that one).", "definitions": "A minimum counts if the guest has pulled none of the sheet's atoms from its place and lies within 4.3 Å of the defect's axis, or else only where no other was found. A landing is the lowest such one that an atom dropped from that side relaxed into, which can lie within the sheet, or at which the proposed paths stopped at over 2.1 Å from the middle on that side, if the way from there has the same top. A barrier is the path's top over that landing, so it leaves out the energy to get away again afterwards. The binding energy is the free atom's and the empty sheet's, less that of the deepest minimum that counts, which needn't lie on the path. A height is over the sheet's middle plane, as that lies about the atom. The solid metal is fcc Ca.", "doubts": ["Some of these results are doubtful; see the notes after them."], "empty_sheet": {"cell": "Hf16Se30", "unstrained_lattice_constant_A": 3.755, "faces_are_alike": true, "widest_straight_channel_radius_to_the_nuclei_A": 2.28, "cell_moment_muB": {"r²SCAN+rVV10": 2.0, "HSE06+rVV10": 2.0, "rev-vdW-DF2": 2.0, "RPBE": 2.0}, "about_the_moments": "On the finer k-mesh r²SCAN+rVV10 gives the cell 1.78 μB, so these moments, and the splitting of any levels, come partly from the coarser one.", "highest_filled_and_lowest_empty_level_from_the_upper_vacuum_eV": {"r²SCAN+rVV10": [-4.89, -4.8], "HSE06+rVV10": [-4.94, -4.68]}, "about": "This is the lowest form that was found from starts near the plain cut. One whose atoms have hopped to other sites could be lower.", "largest_move_as_the_opening_relaxed_A": 0.4}, "free_atom_moment_muB": {"r²SCAN+rVV10": 0.0, "HSE06+rVV10": 0.0, "rev-vdW-DF2": 0.0, "RPBE": 0.0}, "outcome": "In r²SCAN+rVV10 the cell's moment is 2 μB at the upper landing and 0 at the top, so the barrier assumes that the spin changes freely on the way.", "energies": {"barrier_from_above_eV": {"r²SCAN+rVV10": 1.64, "HSE06+rVV10": 1.61, "rev-vdW-DF2": 1.26, "RPBE": 1.66}, "binding_energy_eV": {"r²SCAN+rVV10": 3.14, "HSE06+rVV10": 2.92, "rev-vdW-DF2": 2.76, "RPBE": 2.4}, "top_over_the_free_atom_eV": {"r²SCAN+rVV10": -1.5, "HSE06+rVV10": -1.32, "rev-vdW-DF2": -1.5, "RPBE": -0.74}, "deepest_minimum_over_the_solid_metal_eV": {"r²SCAN+rVV10": -0.9}, "top_over_the_solid_metal_eV": {"r²SCAN+rVV10": 0.74}, "deepest_minimum_over_an_adatom_on_the_perfect_sheet_eV": {"r²SCAN+rVV10": 0.32, "HSE06+rVV10": 0.16, "rev-vdW-DF2": 0.47, "RPBE": 0.35}, "top_over_an_adatom_on_the_perfect_sheet_eV": {"r²SCAN+rVV10": 1.96, "HSE06+rVV10": 1.77, "rev-vdW-DF2": 1.73, "RPBE": 2.01}}, "agreement": {"barrier_from_above": "The 4 functionals span 0.40 eV (24% of r²SCAN+rVV10's value), and agree on the sign.", "binding_energy": "The 4 functionals span 0.74 eV (24% of r²SCAN+rVV10's value), and agree on the sign.", "top_over_the_free_atom": "The 4 functionals span 0.76 eV (51% of r²SCAN+rVV10's value), and agree on the sign."}, "rates": {"about": "log₁₀ of the passages a second of an atom at the upper landing, by Arrhenius's law with an assumed, and not calculated, attempt frequency of 10¹³ per second. It leaves out getting away on the far side, and the atom's leaving by easier ways.", "at_100_C": {"r²SCAN+rVV10": -9.1, "HSE06+rVV10": -8.7, "rev-vdW-DF2": -4.0, "RPBE": -9.4, "spread_in_decades": 5.4}, "at_400_C": {"r²SCAN+rVV10": 0.7, "HSE06+rVV10": 0.9, "rev-vdW-DF2": 3.6, "RPBE": 0.6, "spread_in_decades": 3.0}}, "landing_from_above": {"height_A": 2.72, "nearest_neighbours_A": {"Se": [2.79, 2.88], "Hf": [3.37, 3.43]}, "guest_hirshfeld_moment_muB": 0.03, "guest_bader_charge_e": 1.37, "largest_move_of_a_sheet_atom_A": 0.31, "cell_moment_muB": {"r²SCAN+rVV10": 2.0, "HSE06+rVV10": 2.0, "rev-vdW-DF2": 2.0, "RPBE": 2.0}, "about_the_moments": "On the finer k-mesh r²SCAN+rVV10 gives the cell 1.78 μB, so these moments, and the splitting of any levels, come partly from the coarser one.", "highest_filled_and_lowest_empty_level_from_the_upper_vacuum_eV": {"r²SCAN+rVV10": [-4.13, -4.01], "HSE06+rVV10": [-4.19, -3.91]}}, "top_of_the_path": {"height_A": 0.0, "nearest_neighbours_A": {"Se": [2.74, 2.74, 2.89, 2.89], "Hf": [3.3, 3.3, 3.62, 3.62]}, "guest_hirshfeld_moment_muB": 0.0, "guest_bader_charge_e": 1.4, "sheet_bonds_made": ["Hf–Se from 4.34 to 2.95 Å", "Hf–Se from 4.34 to 2.95 Å"], "largest_move_of_a_sheet_atom_A": 1.21, "cell_moment_muB": {"r²SCAN+rVV10": 0.0, "HSE06+rVV10": 0.0, "rev-vdW-DF2": 0.0, "RPBE": 0.0}, "highest_filled_and_lowest_empty_level_from_the_upper_vacuum_eV": {"r²SCAN+rVV10": [-5.04, -4.66], "HSE06+rVV10": [-5.15, -4.57]}, "energy_of_bending_the_sheet_alone_eV": 1.93}, "path": {"about": "From above to below, in r²SCAN+rVV10, without the finer mesh. Energies count from the landing from above, and the images' include the smearing's entropy.", "steps": [{"minimum_eV": 0.0, "height_A": 2.72, "nearest_neighbours_A": {"Se": [2.79, 2.88], "Hf": [3.37, 3.43]}}, {"hop": "climbed", "top_eV": 0.15, "images_height_A": [2.72, 2.61, 2.57, 2.51, 2.54], "images_eV": [0.0, 0.08, 0.15, 0.08, 0.02], "images_cell_moment_muB": [2.0, 2.0, 2.0, 2.0, 2.0]}, {"minimum_eV": 0.02, "height_A": 2.54, "nearest_neighbours_A": {"Se": [2.82, 2.82], "Hf": [3.4, 3.4]}}, {"hop": "climbed", "top_eV": 1.32, "images_height_A": [2.54, 2.62, 1.96, 1.31, 0.0, -1.37, -2.12, -2.64, -2.54], "images_eV": [0.02, 0.06, 0.5, 1.1, 1.32, 1.08, 0.53, 0.05, 0.02], "images_cell_moment_muB": [2.0, 2.0, 0.0, 2.0, 0.0, 2.0, 2.0, 2.0, 2.0]}, {"minimum_eV": 0.02, "height_A": -2.54, "nearest_neighbours_A": {"Se": [2.82, 2.82], "Hf": [3.4, 3.4]}}, {"hop": "a copy of another by symmetry", "top_eV": 0.15, "images_height_A": [-2.54, -2.51, -2.57, -2.61, -2.72], "images_eV": [0.02, 0.08, 0.15, 0.08, 0.0], "images_cell_moment_muB": [2.0, 2.0, 2.0, 2.0, 2.0]}, {"minimum_eV": 0.0, "height_A": -2.72, "nearest_neighbours_A": {"Se": [2.79, 2.88], "Hf": [3.37, 3.43]}}], "crosses_this_far_from_the_axis_A": 0.0, "higher_paths_tops_eV": [1.48, 1.5]}, "structures": {"about": "Cartesian positions in Å, from r²SCAN+rVV10, of the guest and of 24 of the sheet's atoms about its way.", "cell": [[15.019, 0.0, 0.0], [-7.51, 13.007, 0.0], [0.0, 0.0, 17.0]], "empty": ["Hf -1.10 1.91 0.00", "Hf -2.87 4.96 0.00", "Se -0.92 3.84 1.60", "Se -2.86 2.72 -1.60", "Hf 2.87 -4.96 0.00", "Hf 1.10 -1.91 0.00", "Se 2.86 -2.72 1.60", "Se 0.92 -3.84 -1.60", "Hf 3.10 1.79 -0.24", "Se 4.64 0.57 1.47", "Se 2.68 -0.51 -1.49", "Hf 0.95 4.90 -0.06", "Se 2.81 3.73 1.47", "Se 0.90 2.58 -1.49", "Hf 4.72 -1.63 -0.06", "Se 4.85 2.80 -1.69", "Se -4.85 -2.80 1.69", "Hf -4.72 1.63 0.06", "Se -2.68 0.51 1.49", "Se -4.64 -0.57 -1.47", "Hf -0.95 -4.90 0.06", "Hf -3.10 -1.79 0.24", "Se -0.90 -2.58 1.49", "Se -2.81 -3.73 -1.48"], "landing_from_above": ["Ca 1.05 1.79 2.52", "Hf -0.93 1.77 -0.20", "Hf -2.86 4.89 0.00", "Se -0.85 3.71 1.55", "Se -2.87 2.72 -1.58", "Hf 2.85 -4.95 0.04", "Hf 1.08 -1.72 0.00", "Se 2.82 -2.64 1.60", "Se 0.92 -3.77 -1.50", "Hf 2.89 1.67 -0.37", "Se 4.51 0.57 1.46", "Se 2.76 -0.59 -1.67", "Hf 0.95 4.92 -0.13", "Se 2.79 3.71 1.48", "Se 0.92 2.73 -1.76", "Hf 4.73 -1.63 -0.06", "Se 4.81 2.79 -1.64", "Se -4.83 -2.79 1.72", "Hf -4.70 1.64 0.08", "Se -2.59 0.53 1.45", "Se -4.63 -0.57 -1.46", "Hf -0.94 -4.90 0.11", "Hf -3.08 -1.78 0.26", "Se -0.87 -2.55 1.53", "Se -2.79 -3.73 -1.45"], "top_of_the_path": ["Ca 0.00 0.00 0.00", "Hf -1.44 2.91 -0.60", "Hf -3.13 5.18 -0.02", "Se -1.04 3.92 1.68", "Se -3.37 3.08 -2.23", "Hf 3.13 -5.18 0.02", "Hf 1.44 -2.91 0.59", "Se 3.37 -3.08 2.23", "Se 1.04 -3.91 -1.68", "Hf 3.19 1.71 0.13", "Se 4.86 0.57 1.77", "Se 2.53 -0.80 -0.68", "Hf 1.03 4.83 0.25", "Se 2.91 3.72 1.75", "Se 1.02 2.42 -1.21", "Hf 4.74 -1.78 0.46", "Se 4.73 2.71 -1.53", "Se -4.73 -2.71 1.53", "Hf -4.74 1.78 -0.46", "Se -2.53 0.80 0.68", "Se -4.86 -0.57 -1.77", "Hf -1.03 -4.83 -0.25", "Hf -3.19 -1.71 -0.13", "Se -1.02 -2.42 1.21", "Se -2.91 -3.72 -1.75"]}, "notes_on_the_results": {"doubts": ["The finer k-mesh moved r²SCAN+rVV10's barrier from 1.32 to 1.64 eV, so it probably depends on the cell's size too. On that mesh the guest leaves a band partly filled, which at this coverage costs an energy that a lone atom wouldn't pay."]}, "run_times": ["relaxation with r²SCAN+rVV10 in our DFT code (3 atoms): 8 s on 8 vCPUs (AMD EPYC).", "starting structures, relaxed by the learned potential PET-MAD-S 1.6 (46 atoms): 51 s on 4 vCPUs (AMD EPYC).", "r²SCAN+rVV10 relaxations in our DFT code, with searches for lower electronic states, 23 runs (46 to 47 atoms): 120 to 1,055 s each on 16 vCPUs (AMD EPYC, Intel Xeon).", "a search for resting places and paths, by the learned potential PET-MAD-S 1.6 (47 atoms): 508 s on 8 vCPUs (AMD EPYC).", "r²SCAN+rVV10 climbing elastic band in our DFT code, with a search for lower electronic states at its top, 6 runs (47 atoms): 721 to 6,051 s each on 16 vCPUs (AMD EPYC, AMD EPYC 9755, Intel Xeon).", "single points in our DFT code, with searches for lower electronic states, by r²SCAN+rVV10, rev-vdW-DF2, RPBE, 6 runs (1 to 47 atoms): 50 to 4,241 s each on 16 vCPUs (AMD EPYC, AMD EPYC 9755, Intel Xeon).", "HSE06+rVV10 single point in our DFT code, started from r²SCAN+rVV10's, with searches for lower electronic states, 3 runs (1 to 47 atoms): 21 to 48 s each on one H100.", "single points in our DFT code, with searches for lower electronic states, by r²SCAN+rVV10 (46 atoms): 104 s on 16 vCPUs (AMD EPYC).", "HSE06+rVV10 single point in our DFT code, started from r²SCAN+rVV10's, with searches for lower electronic states (46 atoms): 49 s on one H200.", "r²SCAN+rVV10 relaxation of the solid metal in our DFT code (1 atoms): 23 s on 8 vCPUs (AMD EPYC)."]}